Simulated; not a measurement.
{"formula": "Li2O", "space_group": "Fm-3m", "property": "the elastic constants, and the bulk, shear and Young's moduli, in HSE06+D3", "method": {"name": "small strains in HSE06, starting from the crystal as relaxed in HSE06+D3", "program": "dft", "run_in": "HSE06+D3", "as_run": ["The DFT code strained the relaxed crystal in HSE06+D3. Its stresses are corrected for a coarse k-mesh by runs of r²SCAN+rVV10."], "in_general": "The crystal is relaxed in HSE06, with D3 dispersion if its ground state is in HSE06+D3 or has layers, chains or molecules, and strained slightly along each independent direction, in its magnetic order. Each cell's atoms are relaxed on a coarse k-mesh, and r²SCAN's change of stress on a fine one corrects for that, except in magnetic, correlated or nearly gapless insulators. The moduli are Hill's means at 0 K. The DFT code relaxes the crystal and each strained cell's atoms, and gives the stresses. Our own scripts combine them and fit the constants."}, "notes": ["The DFT code strained the relaxed crystal in HSE06+D3. Its stresses are corrected for a coarse k-mesh by runs of r²SCAN+rVV10."], "values": {"bulk_modulus_in_HSE06+D3_in_GPa": 101, "shear_modulus_in_HSE06+D3_in_GPa": 88, "Young's_modulus_in_HSE06+D3_in_GPa": 204}, "structure": {"cell": {"a": 4.457}, "sites": [["Li", "8c", 0.25, 0.25, 0.25], ["O", "4a", 0, 0, 0]], "relaxed_in": "HSE06+D3", "starting_structure": "a measured one from the Crystallography Open Database"}, "notes_on_the_results": {"notes": ["Elastic constants in GPa (atoms relaxed under strains of about 1%): C₁₁ = 242, C₁₂ = 31.3, C₄₄ = 77.8.", "A polycrystal, by Hill's mean: bulk modulus 101 GPa, shear modulus 87.8 GPa, Young's modulus 204 GPa, Poisson's ratio 0.16.", "Held at the hybrid's lattice and not its own, and with its atoms relaxed, r²SCAN+rVV10 gives a bulk modulus of 115 GPa and a shear modulus of 88.8 GPa."]}, "run_times": {"this_calculation": ["r²SCAN+rVV10 relaxation in a fixed cell for the elastic constants, 3 runs (3 atoms, 9×9×9 k-mesh): from 4 s (1 step) to 10 s (3 steps) on 4 vCPUs (Intel Xeon), summing to 24 s.", "HSE06+D3 relaxation in a fixed cell for the elastic constants, 2 runs (3 atoms, 5×5×5 k-mesh, 3 steps): 4 to 10 s each on 16 vCPUs (Intel Xeon).", "r²SCAN+rVV10 single point for the elastic constants, 4 runs (3 atoms): from 3 s (5×5×5 k-mesh) to 4 s (9×9×9 k-mesh) on 4 vCPUs (Intel Xeon), summing to 14 s.", "Together these used 6.3 vCPU-minutes."]}}